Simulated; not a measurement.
{"material": "amorphous Ti₇₁Ta₁₆Zr₁₃ oxide", "nominal_atomic_percent": {"O": 67.53, "Ta": 5.19, "Ti": 23.05, "Zr": 4.22}, "how_its_cells_were_made": "The learned potential PET-MAD-S 1.6 cooled 6 melts of about 101 atoms (starting temperature 3000 to 3400 K) at 65 to 75 K/ps, with its pressure corrected to DFT's, to 45% of their starting temperature, and then to 300 K in a few ps. VASP, in r²SCAN+rVV10 without spin, then relaxed each glass's atoms and volume at 0 K. Springs kept the hot anions from pairing. So fast a quench leaves more disorder than a real glass has, and the composition may really crystallise or unmix.", "cell": "Number 6 of 6. One cell's values scatter about the glass's.", "atoms_in_the_cell": {"O": 69, "Ta": 6, "Ti": 23, "Zr": 4}, "structure": {"method": "A learned potential's quench, last relaxed in r²SCAN+rVV10 by our DFT code.", "cubic_cell_side_angstrom": 10.552, "positions_angstrom": {"O": [[4.85, 6.18, 3.51], [4.82, 3.61, 2.97], [9.14, 7.14, 7.17], [6.84, 7.66, 1.07], [0.06, 1.97, 9.06], [0.44, 6.29, 5.1], [10.38, 0.57, 6.95], [10.37, 1.87, 2.05], [6.91, 7.68, 6.17], [7.56, 6.61, 3.5], [0.67, 9.52, 8.81], [5.09, 2.39, 0.69], [4.07, 1.43, 4.1], [5.55, 1.13, 8.95], [6.7, 0.04, 5.3], [2.69, 3.14, 1.12], [8.0, 1.37, 8.71], [9.46, 3.36, 7.05], [6.13, 4.59, 5.03], [8.84, 8.94, 9.29], [1.6, 1.94, 4.92], [8.27, 9.98, 7.21], [10.35, 3.78, 0.38], [3.54, 7.08, 8.43], [1.33, 8.64, 6.27], [7.35, 4.74, 7.8], [8.71, 5.23, 5.46], [2.13, 0.93, 2.13], [3.35, 9.49, 8.12], [1.49, 6.34, 7.44], [6.04, 9.38, 7.87], [10.19, 7.14, 2.93], [2.28, 4.94, 9.55], [2.25, 1.33, 7.23], [7.24, 2.19, 6.17], [5.97, 8.93, 3.16], [2.57, 0.48, 10.2], [5.16, 5.09, 0.37], [4.69, 0.94, 6.75], [3.65, 5.99, 6.04], [1.11, 7.36, 9.67], [0.87, 9.92, 3.86], [1.41, 3.95, 6.92], [4.62, 4.66, 8.48], [2.51, 4.58, 3.91], [6.98, 10.55, 0.7], [9.07, 8.97, 1.46], [3.84, 3.51, 6.12], [4.5, 0.2, 2.01], [6.47, 1.22, 3.11], [6.4, 7.07, 8.91], [7.05, 3.59, 9.87], [8.28, 2.13, 0.81], [10.0, 5.12, 8.88], [3.97, 9.3, 4.68], [8.08, 5.06, 1.58], [8.96, 0.3, 3.26], [10.1, 0.2, 0.09], [9.31, 8.57, 4.91], [9.77, 1.93, 4.88], [10.37, 4.3, 3.13], [3.86, 8.36, 1.84], [3.33, 2.65, 9.16], [2.18, 7.4, 3.68], [1.31, 9.05, 1.1], [7.87, 3.26, 3.45], [4.63, 9.2, 10.33], [1.44, 5.75, 1.43], [9.69, 6.78, 0.34]], "Ta": [[1.13, 5.69, 3.31], [6.69, 0.58, 7.33], [8.6, 7.13, 1.87], [1.87, 8.2, 7.99], [3.57, 0.91, 8.52], [7.82, 1.42, 4.34]], "Ti": [[8.76, 0.31, 1.39], [4.85, 8.28, 8.8], [8.26, 7.13, 5.24], [3.35, 1.84, 5.72], [6.1, 5.2, 9.28], [9.19, 3.58, 2.01], [2.89, 5.06, 7.48], [0.4, 2.18, 6.5], [5.79, 9.1, 1.31], [7.8, 8.17, 7.87], [4.14, 4.84, 4.77], [0.48, 1.05, 3.66], [0.69, 5.64, 10.32], [3.97, 7.84, 3.57], [9.64, 0.09, 8.54], [3.71, 4.04, 10.35], [3.99, 2.09, 2.23], [10.45, 8.65, 10.5], [7.49, 4.09, 6.18], [0.52, 8.28, 4.64], [5.27, 10.41, 4.0], [6.59, 1.82, 10.44], [2.86, 9.93, 1.2]], "Zr": [[6.43, 4.87, 2.93], [10.33, 5.34, 6.83], [1.06, 1.92, 0.4], [9.07, 3.35, 9.16]]}}, "density": {"method": "The volume that VASP's r²SCAN+rVV10 gave after the learned potential's quench.", "known_error": "It was 4% from the measured density (root mean square) in 45 oxide glasses and dense films.", "g_per_cm3": 5.17}, "thermal_conductivity": {"method": "Calculated by the harmonic theory of Allen and Feldman, in r²SCAN+rVV10 without spin, by our plane-wave PAW DFT code. That relaxed the cell's atoms again at its volume, to 0.003 eV/Å, and found its force constants by perturbation theory, at 500 eV and Γ. They were interpolated to 4×4×4 wavevectors, with the long-ranged forces of the Born charges. A mode's diffusivity sums its couplings to the others by the heat flux, and we gave that sum's delta function a Gaussian's standard deviation of 1.2 meV, which is four spacings of the lower half of the modes. The modes have Bose–Einstein statistics, and the structure is frozen at every temperature. Anharmonicity, the long free paths of sound waves, any electrons' heat and a film's interfaces are left out.", "known_error": "It usually reads low, and it failed its check on films. For about 55 bulk oxide glasses at room temperature, it gave a median 0.8 of the measured value, and 0.65 to 1.1 for eight in ten. About a quarter of those were measured as diffusivities, which we multiplied by our own heat capacities. For 19 oxide and nitride films the median was 0.8 too, but that range was 0.5 to 1.6, and it predicted the changes between one laboratory's films no better than assuming none. In–Zn and In–Ga–Zn oxides read 0.45 to 0.75, and no oxide of Hf or Zr could be checked. Other temperatures are nearly unchecked, and the cold values can be much lower still, as Si₃N₄'s was at 100 K.", "at_300_k_w_per_m_k": 1.06, "along_x_y_and_z_at_300_k_w_per_m_k": [1.1, 1.02, 1.05], "by_temperature_w_per_m_k": {"100 K": 0.459, "150 K": 0.683, "200 K": 0.851, "250 K": 0.972, "300 K": 1.06, "400 K": 1.17, "500 K": 1.23, "600 K": 1.27}}, "dielectric_response": {"method": "Perturbation theory in r²SCAN+rVV10 by our DFT code, on a shifted 2×2×2 mesh, with the ions' part from the harmonic modes at Γ. One soft mode can dominate that part in a cell.", "known_error": "These weren't themselves checked against measurements. In 356 oxide cells both constants were a median 2% above those of a method in VASP, whose static constant erred by about 25% against measured oxides. That one was 1.6 to 1.8 times too high for five of nine films with much La or Zr, and only 0.4 to 0.6 of the four highest measured constants, those of Nb₂O₅, SrTa₂O₆, LaLuO₃ and a bismuth borate.", "electronic_dielectric_constant": 5.45, "static_dielectric_constant": 29.2, "mean_born_charges_e": {"O": -2.66, "Ta": 6.75, "Ti": 5.27, "Zr": 5.45}}, "run_times": ["r²SCAN+rVV10 relaxation, perturbation theory with a field and Allen–Feldman sums in our DFT code (102 atoms): 609 s on 16 vCPUs (AMD EPYC)."]}